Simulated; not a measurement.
{"formula": "CsDySiS4", "space_group": "P2_12_12_1", "property": "large polarons", "method": {"name": "r²SCAN+rVV10, by Fröhlich's model and Feynman's solution of it, from the band masses, the Born charges and the vibrations at Γ, with the response to a field in r²SCAN", "program": "our DFT code", "known_error": "In our tests on six simple semiconductors and halides, the electrons' coupling lay within 20% of the value that follows from measurements in five (listed by Devreese, arXiv:cond-mat/0004497) and was half of it in CuCl (whose measured phonon we took from memory), and holes, edges of d or f bands and compounds of Pb, Bi or Po weren't tested; none of those tests used our PAW files with 4f in the core."}, "notes": ["With 4f held in the core, the band edges are those of the other electrons, and the real crystal may have a 4f level between them.", "Masses are in electron masses, at the polar phonons' energy from each band edge, and α is the Fröhlich coupling. The model leaves out short-range forces, which can trap a carrier whatever its α.", "Here k is in the reciprocal vectors of the cell that is given.", "The remaining notes are on the crystal's structure and ground state.", "Dy is calculated as trivalent, with its 4f electrons held in the core, so their moment and levels are left out. Its PAW file is pslibrary's, regenerated with an added f projector that was set by agreement with VASP.", "The gap in r²SCAN+rVV10 is usually too narrow, but the 4f levels that are left out, above all Pr's and Tb's, can really lie inside a wide gap, and make the real one narrower still."], "caution": "Some of these results are doubtful; see the notes after them.", "structure": {"cell": {"a": 6.3, "b": 6.656, "c": 17.561}, "sites": [["Cs", "4a", -0.0009, 0.0102, 0.0313], ["Dy", "4a", 0.2074, 0.5178, 0.7281], ["Si", "4a", 0.21, 0.0201, 0.3332], ["S", "4a", 0.0556, 0.5155, 0.0949], ["S", "4a", 0.0657, 0.7471, 0.8539], ["S", "4a", 0.1036, 0.2458, 0.8449], ["S", "4a", 0.109, 0.0742, 0.22]], "relaxed_in": "r²SCAN+rVV10", "starting_structure": "a measured one from the Crystallography Open Database"}, "values": {"electron_frohlich_coupling": 4.27, "electron_polaron_binding_meV": 111, "electron_polaron_mass_m_e": null, "hole_frohlich_coupling": null, "hole_polaron_binding_meV": null, "hole_polaron_mass_m_e": null, "mean_longitudinal_polar_phonon_meV": 25}, "ground_state": {"method": "r²SCAN+rVV10", "program": "our DFT code", "energy_above_hull_meV_per_atom": 0, "magnetic_order_without_4f_moments": "none"}, "notes_on_the_results": {"notes": ["ε∞ is 4.33 and ε₀ is 8.91, and 1/ε∞ − 1/ε₀, as a mean over directions, is 0.117. The longitudinal polar modes that screen most lie between 11 and 69 meV. One mean stands for them only roughly.", "Electrons, at the zone-boundary point k = (0.5, 0, 0.5): the conductivity mass is 1.5, and α uses ⟨√m⟩² = 2.2, over 2 bands. Summed over the polar modes, α is 4.27, and with a mean phonon of 24 meV the length √(ħ/2mω) is 8.4 Å. The polaron is bound by 111 meV, and its mass is 8.1. With the band's anisotropy, the coupling adds to the polaron's mass, to first order, as α = 5.99 would in a round band. The bands' mixing, which is left out, would make the polaron heavier. By direction and band, the masses run from about 0.82 to 62 or more, so one mass stands for them only roughly. The polaron's mass counts as no value, since at so strong a coupling it rises steeply with any error in α, and the carrier may trap itself.", "Holes, at a point near k = (0.33, 0, 0): by our interpolation, one of their bands is flat, or curves the other way, in some direction, so no mass is given, and the model isn't applied.", "Each band within 0.12 eV of an edge is calculated out to 0.4 Å⁻¹ from it, and interpolated smoothly between the calculated directions. The conductivity mass is from the carriers' mean squared speed in those bands, by Boltzmann's weights. Their kT is set to two fifths of the phonons' energy, so that a parabolic band's current would be carried at that energy.", "For the coupling and the range of masses, a band is taken as a parabola in each direction, which understates α and the polaron's mass where it flattens further out. Where it doesn't reach the phonons' energy, the parabola is fitted where it comes nearest to that, and is rough. In the coupling, a split-off band counts by its Boltzmann factor at 300 K, or is left out if it's over 0.04 eV away and flat in some direction. A polaron's mass is the conductivity mass times the factor that Feynman's whole solution gives for the ellipsoid that best fits its band.", "The lowest vibration at Γ, at 20 cm⁻¹, is too near zero to tell whether the crystal would distort.", "The remaining notes are on the crystal's structure and ground state.", "An estimate puts this formula's other structure higher. It rests on a stored DFT result in our DFT code's r²SCAN, shifted by a fit to the scale of our DFT code's r²SCAN+rVV10. Only the shift depends on a structure that a learned potential relaxed."]}, "run_times": {"this_property": ["Our DFT code, r²SCAN+rVV10 finite-difference Γ-point phonons with their ground state (28 atoms, 12 k-points): 43 min on 16 vCPUs (AMD EPYC).", "Our DFT code, r²SCAN DFPT permittivity and Born charges with their ground state (28 atoms, 12 k-points, 72-point k-mesh for the field's response in a reduced basis): 4.4 min on 16 vCPUs (AMD EPYC).", "Our DFT code, r²SCAN+rVV10 single point with band energies, 2 runs (28 atoms, 12 k-points): 54 s (bands at 56 k-points) and 72 s (bands at 99 k-points) on 16 vCPUs (AMD EPYC).", "Our DFT code, r²SCAN+rVV10 single point with band energies (28 atoms, 12 k-points, bands at 1 k-point): 18 s on 4 vCPUs (AMD EPYC).", "Our DFT code, r²SCAN+rVV10 single point with band energies (28 atoms, 12 k-points, bands at 338 k-points): 2.3 min on 16 vCPUs (Intel Xeon).", "Together these used 14 vCPU-hours."]}}